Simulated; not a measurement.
{"formula": "NaInI4", "space_group": "P2_1/c", "property": "band gap under pressure", "method": {"name": "r²SCAN+rVV10, from cells of slightly less and more volume with the shape and atoms relaxed, at 0 K", "program": "dft", "known_error": "In our tests of r²SCAN on nine mostly stiff crystals without moments, the gap's dE/d ln V was on average 1.0 eV from the measured one and its dE/dP 7 meV per GPa, though a soft crystal's error per GPa can be many times that."}, "notes": ["The slopes leave out spin–orbit coupling, which can change them.", "The remaining notes are on the crystal's structure and ground state.", "The gap of a halide in r²SCAN+rVV10 is typically 25 to 35% too narrow, by our tests.", "With spin–orbit coupling a gap in r²SCAN+rVV10 is usually too narrow, so it needn't be nearer the real one than the gap without."], "caution": "The crystal's structure or ground state is in some doubt; see the notes after the results.", "values": {"gap_slope_with_pressure_meV_per_GPa": -150, "gap_slope_with_log_volume_eV": 1.48, "least_direct_gap_slope_with_log_volume_eV": 1.48, "hydrostatic_bulk_modulus_GPa": 9.9}, "structure": {"cell": {"a": 8.474, "b": 7.546, "c": 15.389, "beta": 92.57}, "sites": [["Na", "4e", 0.1443, -0.001, 0.3718], ["In", "4e", 0.3021, 0.688, 0.0986], ["I", "4e", 0.0556, 0.6498, 0.6803], ["I", "4e", 0.1928, 0.1534, 0.5684], ["I", "4e", 0.3239, 0.6609, 0.4391], ["I", "4e", 0.4319, 0.2041, 0.2971]], "relaxed_in": "r²SCAN+rVV10", "starting_structure": "a measured one from the Crystallography Open Database"}, "ground_state": {"method": "r²SCAN+rVV10", "program": "dft", "energy_above_hull_meV_per_atom": 0, "band_gap_eV": 2.71, "band_gap_with_spin_orbit_eV": 2.45, "magnetic_order": "none"}, "notes_on_the_results": {"notes": ["With 2% less and more volume (steps of 0.02 in ln V), and the shape and atoms relaxed, the pressure changes by +0.21 and −0.18 GPa, which is a bulk modulus of 9.9 GPa. Each 1% of volume changes a by 0.25%, b by 0.45% and c by 0.31%, and the angles too.", "The r²SCAN+rVV10 gap changes by −30 meV when squeezed and by +30 meV when stretched, so dE/d ln V is 1.48 eV and dE/dP is −149.6 meV per GPa.", "The gap stays direct, so the least direct gap has nearly the same slope.", "The remaining notes are on the crystal's structure and ground state.", "The ground state's band edges weren't searched for again with spin–orbit coupling, so its gap with that may be too wide."]}, "run_times": {"this_property": ["r²SCAN+rVV10 relaxation in a fixed cell, 7 runs (24 atoms, 48 k-points): from 28 s (1 step) to 1.7 min (5 steps) on 16 vCPUs (Intel Xeon), summing to 7.4 min.", "r²SCAN+rVV10 single point with band energies, 3 runs (24 atoms, 12 k-points, bands at 34 k-points): 30 to 40 s each on 16 vCPUs (Intel Xeon), summing to 1.7 min.", "Together these used 2.4 vCPU-hours."]}}